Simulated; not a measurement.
{"formula": "Ta2WGe6", "space_group": "C222", "property": "orbital make-up of the electronic states", "method": {"name": "r²SCAN, with Löwdin's projections of the states", "program": "our DFT code", "known_error": "In our tests on 61 crystals, our DFT code and VASP agreed within 0.05 eV on a centre and 1 point on a share nine times in ten, but another choice of orbitals often changes a share by 10 to 60% of itself, and typically moves a centre by 0.1 eV, or by 0.3 for an early metal's d and 0.7 for a metal's p."}, "notes": ["Our DFT code projects the states on free atoms' orbitals, made orthogonal by Löwdin's method, and our own script averages over energy, so counts and shares are approximate.", "A shell's centre is the mean energy of the middle 80% of its filled states, over all its element's atoms, and its marks are the means around their 10% and 90% points. Its count includes its share of the bonds, so a formally empty shell has one too.", "Energies are from the Fermi level, and states are counted down to −17 eV. A shell may have gaps between its marks, so its centre is a mean and needn't be a level. Weight in a distant band can pull a mark far out, and the centre too.", "Densities of states are of both spins, and are converged to about 5%, except beside narrow peaks and in dips. Those at the Fermi level are averaged over about 0.1 eV, so beside a steep edge they take in its tail.", "The rest of the states lies in shells that aren't named, such as most elements' outer s, or in no orbital, as between the atoms. Most metals' empty p shells aren't projected on, so their neighbours' counts and shares take in part of that weight.", "These states are calculated without spin–orbit coupling, which would split Ta 5d and W 5d."], "structure": {"cell": {"a": 4.914, "b": 8.587, "c": 6.702}, "sites": [["Ta", "4k", 0.25, 0.25, 0.6645], ["W", "2a", 0, 0, 0], ["Ge", "4g", 0, 0.3346, 0], ["Ge", "8l", 0.2463, 0.4195, 0.3311]], "relaxed_in": "r²SCAN", "starting_structure": "a calculated one from the Alexandria database"}, "values": {"filled_shells": {"Ta 5d": {"electrons_per_atom": 4.3, "centre_eV": -3.09, "lower_mark_eV": -8.0, "upper_mark_eV": -0.8}, "W 5d": {"electrons_per_atom": 5.2, "centre_eV": -3.07, "lower_mark_eV": -7.3, "upper_mark_eV": -0.8}, "Ge 4s": {"electrons_per_atom": 1.3, "centre_eV": -9.33, "lower_mark_eV": -12.9, "upper_mark_eV": -3.8}, "Ge 4p": {"electrons_per_atom": 2.7, "centre_eV": -4.72, "lower_mark_eV": -10.3, "upper_mark_eV": -1.9}}, "states_at_the_fermi_level_per_eV_per_atom": 0.25, "mean_states_per_eV_per_atom_in_ranges_from_the_fermi_level": {"−1.5 to 0 eV": 0.28, "−0.3 to 0 eV": 0.25, "0 to 0.3 eV": 0.26, "0 to 1.5 eV": 0.37}, "shares_at_the_fermi_level_percent": {"Ta 5d": 49, "W 5d": 24, "Ge 4p": 19, "Ge 4s": 5, "the rest": 3}, "states_at_the_fermi_level_per_eV_per_atom_of_its_element": {"Ta 5d": 0.56, "W 5d": 0.55, "Ge 4s": 0.018, "Ge 4p": 0.072}}, "ground_state": {"method": "r²SCAN", "program": "our DFT code", "energy_above_hull_meV_per_atom": 90, "magnetic_order": "none"}, "notes_on_the_results": {"notes": ["Within 1.5 eV of the Fermi level the density of states, per eV and atom and averaged over about 0.1 eV, is highest (0.64) at the upper end of that range. Within 1.5 eV of the Fermi level it is lowest (0.19) at −0.85 eV."]}, "run_times": {"this_property": ["Our DFT code, r²SCAN single point with density of states (9 atoms, 384 k-points, 2,560-point k-mesh for the density of states): 54 s on 16 vCPUs (AMD EPYC)."]}}